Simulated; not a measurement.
{"step": "Al(C2H5)* + H* → Al* + C2H6*", "face": "Al₃Sc(111)", "about": "Part of a network of reactions for the thermal atomic layer deposition of Al3Sc on itself. The slab was cut from the crystal at rev-vdW-DF2's lattice (a = 4.094 Å), and is 7.3 Å thick, with its lowest 50% of atoms held and Al and Sc outermost. In rev-vdW-DF2 it had the lowest surface energy of 9 endings of 5 low-index faces that aren't polar, each in its smallest cell, at chemical potentials midway between those of the film's equilibria with its two neighbouring solids. In rev-vdW-DF2's tests of this slab with Cl, CO and an adatom, a finer k-mesh than the energies' moved an energy of adsorption by up to 0.03 eV (2.3%), a wider cell (where the site was the same) by 0.04 eV (2.8%), and more held layers by 0.11 eV (7.6%), where the percentages are of those energies' mean size.", "method": "Plane-wave PAW DFT in our DFT code. rev-vdW-DF2 made the structures and vibrations, from starts that learned potentials proposed, and r²SCAN+rVV10, optB88-vdW and RPBE are single points on those structures. optB88-vdW is close kin to rev-vdW-DF2, so their agreement shows little, and RPBE has no dispersion, so it binds large fragments too weakly. A star marks what is adsorbed. Each fragment is alone in its cell on a clean face, where a film that grows is crowded and rough. Energies are electronic, with no zero-point energy unless they say so. The slab is Al48Sc16, with its lowest 32 atoms held, in a cell of 1.16 nm² by 27.5 Å, with a dipole correction. Its k-mesh is 2×2 shifted for structures and 3×3 shifted for energies, which are extrapolated from a Gaussian smearing of 0.2 eV. Each energy had a search for lower electronic states. rev-vdW-DF2's also tested for a magnet, and the other methods have spin only where it found one. Wavenumbers are with the slab held still, so by the reduced mass the stretch of a bond to one of its atoms is too low, by up to about half where that atom is much the lighter. Reactants and products are each at their lowest found, and apart, from runs that aren't among those timed here. Atoms count as bonded within 1.22 times the sum of their covalent radii plus 0.1 Å, and hollows of different stacking aren't told apart.", "search": "The learned potential PET-MAD began 18 scans and 40 guesses with the bonds half made, and refined the lowest, which it also tried at 24 other places. Another learned potential climbed from 32 copies of the lowest tops. DFT tried 4 of the lowest paths, and a lower one may exist. Moves between sites and conformers are taken to be faster than the step. One calculator jumped between all these structures, which is the likely cause of any warning on its trajectory's energy.", "known_errors": ["Against 15 barriers of small molecules on Ru, Rh, Ir and NiAl, derived from measurements (three are those of functionals that match molecular beams, one of them RPBE), the mean absolute error was 0.41 eV (46% of the mean size) in rev-vdW-DF2, 0.50 (55%) in r²SCAN+rVV10, 0.35 (39%) in optB88-vdW and 0.16 (18%) in RPBE. On average rev-vdW-DF2 put the 7 from the gas 0.56 eV (77%) too low, the 5 splittings on the surface 0.29 eV (31%) too low and the 3 recombinations 0.28 eV (22%) too high. In rev-vdW-DF2, 29 differences between them of over 0.2 eV (0.87 on average) were 58% off, and 86% had the right sign. So rev-vdW-DF2 missed our pass mark (0.2 eV and 25%, with differences under 50% off and 85% right in sign). RPBE met it. Trends between faces are barely tested. No measured case had a halogen, a precursor or a large ligand, or was on Mo or a silicide.", "In all 26 whole reactions that were checked against tabulated enthalpies (of metal halides, carbonyls and RuO₄), all four methods put the way from the gaseous precursor to the film too far uphill, by a mean 1.6 to 1.9 eV a molecule (47% to 57% of the mean size). Their spread doesn't show this error, and how it's shared among the steps is unknown.", "A random 162 steps were searched again on PET-MAD alone, about three times as hard and from another seed. In rev-vdW-DF2 its top was over 0.1 eV lower (about 14% of a typical barrier) in 24, and that much higher in 11. Only 10 of the lower ones were converged saddles that lead to the products, and those were at most 0.5 eV lower.", "As a test of the program alone, VASP made r²SCAN+rVV10 single points on the same structures for 1099 steps of smaller fragments without spin. Its barriers differed from our DFT code's by a mean 0.004 eV (0.6% of their mean size), and by at most 0.03."], "outcome": "The top is a saddle that was converged on DFT's forces, with a negative curvature along its mode. DFT relaxations from its two sides gave the structures before and after it. Those could stop at 0.05 eV/Å, so either may be a shelf and no true minimum.", "top_above_the_reactants_eV": {"rev-vdW-DF2": 1.92, "r²SCAN+rVV10": 1.96, "optB88-vdW": 1.99, "RPBE": 2.02, "range": "0.10 eV, 5% of their mean size (0.07 eV without RPBE)"}, "reaction_energy_eV": {"rev-vdW-DF2": 0.11, "r²SCAN+rVV10": 0.18, "optB88-vdW": 0.13, "RPBE": 0.12, "range": "0.07 eV, 52% of their mean size (0.07 eV without RPBE)", "signs": "agree"}, "rates": {"about": "By transition-state theory, at kT/h over the highest in free energy of the top and the two sides, with no tunnelling, diffusion or count of equivalent paths. Where two fragments meet, a constant is per site, and is to be multiplied by both coverages. The adsorbate's atoms vibrate harmonically on a rigid slab, with imaginary modes and those under 50 cm⁻¹ raised to that, which understates the entropy of what is loosely bound.", "°C": [200, 300, 400], "forward": {"rev-vdW-DF2_zero_point_change_to_the_top_eV": -0.05, "rev-vdW-DF2_prefactor_over_the_top_at_300_°C_per_s": "1.1e+13", "log10_rate_constant_per_s": {"rev-vdW-DF2": [-7.0, -3.5, -1.0], "r²SCAN+rVV10": [-7.4, -3.8, -1.2], "optB88-vdW": [-7.8, -4.1, -1.5], "RPBE": [-8.0, -4.3, -1.7], "range": [1.0, 0.8, 0.7], "range_without_RPBE": [0.8, 0.6, 0.5]}}, "backward": {"rev-vdW-DF2_zero_point_change_to_the_top_eV": -0.17, "rev-vdW-DF2_prefactor_over_the_top_at_300_°C_per_s": "1.3e+12", "log10_rate_constant_per_s": {"rev-vdW-DF2": [-5.4, -2.4, -0.2], "r²SCAN+rVV10": [-5.1, -2.0, 0.1], "optB88-vdW": [-6.0, -2.8, -0.5], "RPBE": [-6.3, -3.1, -0.8], "range": [1.2, 1.1, 0.9], "range_without_RPBE": [0.9, 0.8, 0.6]}}}, "in_rev-vdW-DF2": {"apart": {"Al(C2H5)*": "Al to 3 Al", "H*": "H to 2 Al and 1 Sc", "Al*": "Al to 3 Al", "C2H6*": "no bond to the slab"}, "along_the_path": {"before": {"eV_against_the_top_on_the_structures_mesh": -1.48, "parting_Al1–C2_Å": 1.99, "forming_C2–H9_Å": 2.89, "bonded": "Al to 3 Al; H to 1 Al and 1 Sc"}, "top": {"eV_against_the_top_on_the_structures_mesh": 0.0, "parting_Al1–C2_Å": 2.21, "forming_C2–H9_Å": 1.53, "bonded": "Al to 3 Al and 1 Sc"}, "after": {"eV_against_the_top_on_the_structures_mesh": -1.8, "parting_Al1–C2_Å": 3.91, "forming_C2–H9_Å": 1.1, "bonded": "Al to 3 Al"}}, "at_the_top": {"bonds_to_the_slab_Å": {"Al1–Al(s)": [2.53, 2.54, 2.66], "Al1–Sc(s)": [3.44]}, "own_bonds_Å": {"Al1–C2": 2.21, "C2–H3": 1.11, "C2–H4": 1.1, "C2–C5": 1.52, "C5–H6": 1.1, "C5–H7": 1.1, "C5–H8": 1.11, "Al1–H9": 1.71}, "bader_charge_e": "not given, as its basins were doubtful", "work_function_eV": {"clean": 4.43, "with_it": 3.83}, "d_band_centre_of_the_bonded_atoms_when_clean_eV": 1.95, "largest_move_of_a_slab_atom_Å": 0.4, "wavenumbers_cm-1": "1321i 45 50 111 120 168 195 212 223 405 580 682 874 945 1005 1099 1189 1352 1377 1427 1442 1554 2867 2896 2961 2979 3001", "structure_Å": "Al1 0.00 0.00 1.45; C2 0.72 1.07 3.25; H3 0.16 0.34 3.87; H4 1.78 0.98 3.56; C5 0.17 2.47 3.37; H6 0.29 2.88 4.39; H7 -0.90 2.52 3.12; H8 0.71 3.17 2.70; H9 1.24 1.12 1.81; Sc(s) -2.64 -1.54 -0.12; Al(s) 0.26 -1.94 -0.15; Al(s) -1.55 1.16 -0.19; Al(s) 1.86 1.06 -0.14"}}, "run_times": ["a search for a fragment's poses with the learned potential PET-MAD (72 atoms): 541 s on 16 vCPUs (AMD EPYC).", "a search for a step's saddles with the learned potential PET-MAD (73 atoms): 2,622 s on 16 vCPUs (AMD EPYC).", "rev-vdW-DF2 search for a saddle and its ends in our DFT code, with the learned potential PET-MAD choosing the steps, 2 runs (73 atoms): 275 to 733 s each on 16 vCPUs (AMD EPYC).", "rev-vdW-DF2 relaxation of a slab in our DFT code (64 atoms): 17 s on 16 vCPUs (AMD EPYC).", "rev-vdW-DF2 single point on a slab in our DFT code, with a search for lower electronic states, 3 runs (64 to 73 atoms): 16 to 246 s each on 16 vCPUs (AMD EPYC).", "r²SCAN+rVV10 single point on a slab in our DFT code, with a search for lower electronic states, 2 runs (64 to 73 atoms): 87 to 180 s each on 16 vCPUs (AMD EPYC).", "optB88-vdW single point on a slab in our DFT code, with a search for lower electronic states, 2 runs (64 to 73 atoms): 23 to 26 s each on 16 vCPUs (AMD EPYC).", "RPBE single point on a slab in our DFT code, with a search for lower electronic states, 2 runs (64 to 73 atoms): 19 to 33 s each on 16 vCPUs (AMD EPYC).", "searches for saddles and their ends with a learned potential, and not DFT (73 atoms): 21 s on one shared H100.", "rev-vdW-DF2 force constants of an adsorbate by finite differences in our DFT code, 2 runs (73 atoms): 180 to 548 s each on 16 vCPUs (AMD EPYC)."]}